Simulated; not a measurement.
{"formula": "GdFe2GeP", "space_group": "I4mm", "property": "orbital make-up of the electronic states", "method": {"name": "r²SCAN, with Löwdin's projections of the states", "program": "our DFT code", "known_error": "In our tests on 61 crystals, our DFT code and VASP agreed within 0.05 eV on a centre and 1 point on a share nine times in ten, but another choice of orbitals often changes a share by 10 to 60% of itself, and typically moves a centre by 0.1 eV, or by 0.3 for an early metal's d and 0.7 for a metal's p."}, "notes": ["Our DFT code projects the states on free atoms' orbitals, made orthogonal by Löwdin's method, and our own script averages over energy, so counts and shares are approximate.", "A shell's centre is the mean energy of the middle 80% of its filled states, over all its element's atoms, and its marks are the means around their 10% and 90% points. Its count includes its share of the bonds, so a formally empty shell has one too.", "r²SCAN puts Gd's filled 4f states about 3 eV too high, and its empty ones too low.", "Energies are from the Fermi level, and states are counted down to −12 eV, or −17 for Gd 5d, Ge 4s, Ge 4p and P 3p. A shell may have gaps between its marks, so its centre is a mean and needn't be a level. Weight in a distant band can pull a mark far out, and the centre too.", "Densities of states are of both spins, and are converged to about 5%, except beside narrow peaks and in dips. Those at the Fermi level are averaged over about 0.1 eV, so beside a steep edge they take in its tail.", "The rest of the states lies in shells that aren't named, such as most elements' outer s, or in no orbital, as between the atoms. Most metals' empty p shells aren't projected on, so their neighbours' counts and shares take in part of that weight.", "The d shell of Gd is wide enough to take in part of the neighbours' states, so its weight in the filled states and at the Fermi level can be too high.", "These states are calculated without spin–orbit coupling, which would split Gd 4f.", "The remaining notes are on the crystal's structure and ground state.", "r²SCAN puts the magnetic metals Cr, Fe and Co too low in energy beside many of their compounds, so one that has been made can seem unstable, most of all where that element is among its competing phases.", "r²SCAN can give a metal moments that are too large, or that the real one lacks, and can choose the wrong order."], "caution": "The crystal's structure or ground state is in some doubt; see the notes after the results.", "values": {"filled_shells": {"Gd 5d": {"electrons_per_atom": 2.3, "centre_eV": -3.18, "lower_mark_eV": null, "upper_mark_eV": -0.6}, "Gd 4f": {"electrons_per_atom": 7.1, "centre_eV": -5.34, "lower_mark_eV": -5.5, "upper_mark_eV": -5.2}, "Fe 3d": {"electrons_per_atom": 6.8, "centre_eV": -2.58, "lower_mark_eV": -4.7, "upper_mark_eV": -0.7}, "Ge 4s": {"electrons_per_atom": 1.4, "centre_eV": -9.43, "lower_mark_eV": -11.3, "upper_mark_eV": -5.3}, "Ge 4p": {"electrons_per_atom": 3.1, "centre_eV": -3.6, "lower_mark_eV": -6.5, "upper_mark_eV": -1.2}, "P 3p": {"electrons_per_atom": 3.7, "centre_eV": -4.82, "lower_mark_eV": -6.7, "upper_mark_eV": -2.2}}, "states_at_the_fermi_level_per_eV_per_atom": 0.36, "mean_states_per_eV_per_atom_in_ranges_from_the_fermi_level": {"−1.5 to 0 eV": 0.75, "−0.3 to 0 eV": 0.33, "0 to 0.3 eV": 0.46, "0 to 1.5 eV": 0.73}, "shares_at_the_fermi_level_percent": {"Fe 3d": 65, "Gd 5d": 15, "Ge 4p": 5, "P 3p": 4, "Gd 4f": 2, "Ge 4s": 1, "the rest": 8}, "states_at_the_fermi_level_per_eV_per_atom_of_its_element": {"Gd 5d": 0.27, "Gd 4f": 0.033, "Fe 3d": 0.59, "Ge 4s": 0.012, "Ge 4p": 0.093, "P 3p": 0.07}}, "structure": {"cell": {"a": 3.938, "c": 10.166}, "sites": [["Gd", "2a", 0, 0, 0], ["Fe", "4b", 0, 0.5, 0.2373], ["Ge", "2a", 0, 0, 0.3719], ["P", "2a", 0, 0, 0.6239]], "relaxed_in": "r²SCAN", "starting_structure": "a calculated one from the Open Quantum Materials Database"}, "ground_state": {"method": "r²SCAN", "program": "our DFT code", "energy_above_hull_meV_per_atom": 119, "magnetic_order": "antiferromagnetic"}, "notes_on_the_results": {"notes": ["Part of Gd 5d lies far down, among the s bands, which pull its lower mark down to −9.3 eV, so that isn't given as a value.", "Within 1.5 eV of the Fermi level the density of states, per eV and atom and averaged over about 0.1 eV, is highest (1.35) at the upper end of that range. Within 1.5 eV of the Fermi level it is lowest (0.28) at −0.10 eV.", "The remaining notes are on the crystal's structure and ground state.", "In its magnetic order, a distortion strains the crystal by up to 1.5% and shifts atoms by up to 0.01 Å, which is averaged out in the structure that is given."]}, "run_times": {"this_property": ["Our DFT code, r²SCAN single point with density of states (10 atoms, 7×7×7 k-mesh, 2,028-point k-mesh for the density of states, spin-polarised): 3.7 min on 16 vCPUs (Intel Xeon)."]}}